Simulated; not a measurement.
{"formula": "TaRu7", "space_group": "P-6m2", "property": "barrier to an atom's migration", "of": {"atom": "Ru", "mechanism": "vacancy", "path": "the easiest"}, "method": {"name": "r²SCAN in a supercell, on paths from nudged elastic bands in the learned potential PET-MAD", "program": "The DFT code, with UPET 0.3.1 and ASE 3.30 for the paths"}, "notes": ["The barrier is the least energy, above the lowest form of one isolated vacancy, at which the hops that were found join into an endless path. The energy to make the vacancy, its binding to other defects, and zero-point motion are left out.", "The supercell has 48 atoms and repeats every 8.7 Å, with the crystal's lattice held. The vacancy is neutral, since the crystal is a metal.", "The potential's own figures come from structures that the learned potential PET-MAD relaxed and DFT didn't. The potential was trained on r²SCAN.", "Only hops between Ru's own sites were tried, though in an alloy a path through another element's may be lower.", "An element's sites are numbered in the order in which the structure lists them.", "The search follows a limited number of forms and hops, and can miss a lower path.", "Fixed settings of the search for hops, unless a run says otherwise: BFGS relaxes the defect's forms to 0.015 eV/Å or for 150 steps, whichever comes first. Each hop is first relaxed halfway along, in up to 5 of the roomiest ways past the atoms in between. Only hops that may bear on a barrier, and a few more, get a band, by one of those ways. Another way gets one only if its middle lies below that band's top, so a lower way can be missed. A band starts with 5 to 9 images between its ends, and has springs of 1 eV/Å² and the improved tangent. FIRE moves it to 0.3 eV/Å or for 25 steps, and then, with its top image climbing and looser limits for the others, to 0.04 eV/Å or for 80 steps. A band that passes a resting place is split there. A top image that hasn't settled is then moved on its own, by BFGS. A hop is given up if its ends relax to other places, if over 0.12 eV/Å is left on its top image, or if an atom jumps over 2.2 Å between images. In a larger cell BFGS relaxes each form and saddle to 0.01 eV/Å or for 110 steps, with a saddle kept from moving along its band. Any band still running 120 minutes into the search is stopped, and so is any relaxation at 180 minutes.", "Fixed settings of DFT's correction of a hop: it takes up to 10 quasi-Newton steps, which start from the potential's force constants and move no atom over 0.2 Å. They end once the next is predicted to change the energy by under 0.02 eV, or 0.06 after the last that is allowed, and that change is added. A saddle whose first forces reach 0.15 eV/Å (rms) is also tested by a step off it, if any step is left.", "The values leave out spin–orbit coupling."], "caution": "Some of these results are doubtful; see the notes after them.", "values": {"barrier_eV": 1.55, "path_crosses_the_crystal": "in the ab plane", "hops_calculated_in_DFT": [{"between": "Ru2 and Ru2", "length_Å": 2.68, "direction": "along a", "saddle_above_the_lowest_form_eV": 1.5}, {"between": "Ru3 and Ru3", "length_Å": 2.65, "direction": "along a", "saddle_above_the_lowest_form_eV": 1.55}, {"between": "Ru2 and Ru2", "length_Å": 2.79, "direction": "along a", "saddle_above_the_lowest_form_eV": 1.55}, {"between": "Ru2 and Ru3", "length_Å": 2.68, "saddle_above_the_lowest_form_eV": 1.8}, {"between": "Ru3 and Ru3", "length_Å": 2.81, "direction": "along a", "saddle_above_the_lowest_form_eV": 2.29}], "energy_above_the_lowest_form_eV": {"Ru2": 0.0, "Ru3": 0.14}, "neighbours_of_the_moving_atom": {"at_the_limiting_saddle": "7 Ru at 2.40 to 2.81 Å and 1 Ta at 2.63 Å", "nearest_other_atom_there": "Ta at 3.43 Å", "nearest_Ru_there_had_they_not_moved": "2.19 to 2.87 Å", "nearest_Ru_when_it_is_on_its_lattice_site": "10 at 2.66 to 2.79 Å"}, "by_the_learned_potential_alone": {"barrier_without_size_correction_eV": 1.91, "energies_along_the_limiting_hop_without_size_correction_eV": [0.19, 0.86, 1.67, 1.91, 1.68, 0.88, 0.19], "limiting_hop_bows_by_Å": 0.2}}, "structure": {"cell": {"a": 5.467, "c": 4.331}, "sites": [["Ta", "1a", 0, 0, 0], ["Ru", "1d", "1/3", "2/3", 0.5], ["Ru", "3j", 0.4965, 0.5035, 0], ["Ru", "3k", 0.8284, 0.1716, 0.5]], "relaxed_in": "r²SCAN", "starting_structure": "an ordered model of a disordered alloy, made by putting other elements into a structure from the Materials Project or the Crystallography Open Database and relaxing it with the learned potential PET-OMat"}, "ground_state": {"method": "r²SCAN", "program": "dft", "energy_above_hull_meV_per_atom": 39, "magnetic_order": "none"}, "notes_on_the_results": {"notes": ["As the potential relaxes it in this supercell, without DFT, the vacancy is lowest at Ru3. It is 0.18 eV higher at Ru2 and 1.17 eV higher at Ru1.", "The potential's figures are counted from its own lowest form, which it puts 0.19 eV below the one that is lowest in r²SCAN.", "The barrier isn't corrected for the strain between the defect and its periodic copies, which is often worth 0.1 eV. The potential's correction, from a cell of 288 atoms (16.4 Å), wasn't applied, since the potential misses r²SCAN's energy for a form or saddle here by over 0.2 eV.", "On the potential's vacancy and saddle, r²SCAN found forces of 0.17 eV/Å (rms). Relaxing them in r²SCAN moved atoms by up to 0.04 Å. That took 1 step for the vacancy and 1 step for the saddle.", "Of 9 candidate hops, the potential has a finished band for 5. Those with no finished band include one from Ru3 to Ru1, of 2.73 Å along a, whose roughly relaxed middle lies at 2.56 eV.", "Joining hops into one network in all three directions takes 1.80 eV, by a calculation that rests partly on structures which only the potential relaxed.", "In the supercell the potential has 1.91 eV for the saddle that limits its own easiest path, and on the same structures, with no atom moved, a second potential, PET-OMat, has 1.92 eV."]}, "run_times": {"this_property": ["The learned potential PET-MAD, relaxations and nudged elastic bands for a vacancy's hops, then single points of the smaller cell in PET-OMat (47 atoms, at least 5 paths, minima and saddles relaxed again with 287 atoms): 3.0 min on 16 vCPUs (AMD EPYC).", "The learned potential PET-MAD, finite-difference Hessian to precondition DFT's steps, 7 runs (47 atoms): 28 to 58 s each on 4 vCPUs, summing to 4.7 min.", "r²SCAN single point, 19 runs (47 atoms, 5×5×5 k-mesh): 56 s to 3.3 min each on 16 vCPUs (AMD EPYC), summing to 35 min.", "Together these used 10 vCPU-hours."]}}